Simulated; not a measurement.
{"formula": "Mg2Ni3Al", "space_group": "R-3m", "property": "phonon-limited electrical resistivity", "method": {"name": "Harmonic phonons and their coupling to the electrons by linear response in r²SCAN, without spin–orbit coupling, and then the Boltzmann equation, whose result our own script scales to the converged plasma energy", "program": "dft", "known_error": "In our tests it gave 0.35 to 1.6 times the measured resistivities of 37 compounds, and typically 0.85 times."}, "notes": ["The mesh of phonons stands for a supercell 11 Å wide. The electrons' smearing of 0.4 eV, with which the phonons were calculated, can hide a weak charge-density wave. For the sums over the Fermi surface, the phonons and their coupling were interpolated onto a much denser mesh.", "The resistivity that is given without an axis is the inverse of the conductivity's mean over directions, the mean free path is a mean too, and the plasma energy a root mean square.", "In our tests on 20 superconductors, λ in r²SCAN was typically 1.5 times the value inferred from experiment."], "caution": "Some of these results are doubtful; see the notes after them.", "values": {"resistivity_300K_microohm_cm": 9.2, "resistivity_by_axis_300K_microohm_cm": {"a": 13, "c": 5.6}, "resistivity_rise_300K_percent_per_K": 0.38, "resistivity_77K_microohm_cm": 1.1, "resistivity_of_8nm_wire_along_best_of_three_axes_300K_microohm_cm": 18, "current_weighted_mean_free_path_300K_nm": 18, "drude_lifetime_300K_fs": 34, "electronic_thermal_conductivity_by_wiedemann_franz_300K_W_per_m_K": 80, "plasma_energy_eV": 4.0, "plasma_energy_by_axis_eV": {"a": 3.4, "c": 5.0}, "root_mean_square_fermi_speed_1e6_m_per_s": 0.49, "states_of_both_spins_at_fermi_level_per_eV_per_atom": 0.33, "electron_phonon_coupling_lambda": 0.13, "transport_electron_phonon_coupling": 0.13, "phonon_energy_below_which_half_of_the_transport_coupling_lies_meV": 22, "phonon_energy_below_which_half_of_the_resistivity_at_77K_lies_meV": 20}, "structure": {"cell": {"a": 4.979, "c": 11.367}, "sites": [["Mg", "6c", 0, 0, 0.3768], ["Ni", "9d", 0.5, 0, 0.5], ["Al", "3a", 0, 0, 0]], "relaxed_in": "r²SCAN", "starting_structure": "a calculated one from the Alexandria database"}, "ground_state": {"method": "r²SCAN", "program": "dft", "energy_above_hull_meV_per_atom": 6, "magnetic_order": "none"}, "notes_on_the_results": {"notes": ["In μΩ cm, the resistivity is 1207 times the transport coupling, λ_tr, over the square of the plasma energy in eV, times 0.93 for how fully 300 K excites the phonons, and times 0.99 for the rest: the current favours the states that scatter least, and the bands change within kT of the Fermi level. The rise with temperature and the value at 77 K are by Ziman's formula, which at 77 K lay 10 to 80% above the full Boltzmann equation in our tests.", "The wire is a square one along c, the best of three directions at right angles, whose walls scatter every electron diffusely. Wires in other directions may differ: in our two tests on cubic metals, they gave up to 7% more in NiAl, and about twice as much in ReO₃.", "The mean free path isn't scaled to the converged plasma energy, and its convergence with the mesh for the Fermi surface wasn't checked. With an eighth of the points on the mesh for the Fermi surface, the resistivity comes out within 1%, and the wire's differs by under 1%. The full mesh's density of states is within 3% of the converged one. The phonons' own mesh wasn't refined. At q = (0, 0, 1.5) and q = (0.5, 0, 0.5) in the reciprocal axes of the cell that is given, where a distortion would double the primitive cell, the phonons are merely interpolated, so an instability there could be missed.", "The remaining notes are on the crystal's structure and ground state.", "The crystal lies 6 meV per atom above another structure of this formula, one from OQMD in space group P6_3/mmc."]}, "run_times": {"this_property": ["r²SCAN single point, 2 runs (6 atoms): 4 s (5×5×5 k-mesh) and 9 s (11×11×11 k-mesh) on 4 vCPUs (Intel Xeon).", "r²SCAN relaxation (6 atoms, 8×8×8 k-mesh, 3 steps): 9 s on 4 vCPUs (Intel Xeon).", "r²SCAN DFPT electron–phonon coupling with its ground state, Boltzmann resistivity and Eliashberg equations (6 atoms, 432 k-points, 16-point q-mesh, 8,192-point fine k- and q-mesh): 18 min on 60 vCPUs (Intel Xeon).", "Together these used 18 vCPU-hours."]}}